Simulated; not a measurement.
{"formula": "BaAg2GeSeS3", "space_group": "Cm", "property": "band gap", "method": {"name": "HSE06, without phonons or spin–orbit coupling, but for the values that name the coupling", "program": "dft", "known_error": "In our tests on 80 compounds of Cu or Ag, HSE06 missed the measured gap by 0.35 eV on average, and was usually too narrow."}, "notes": ["Coordinates of k are in the reciprocal axes of the conventional cell."], "structure": {"cell": {"a": 8.077, "b": 9.672, "c": 6.331, "beta": 129.19}, "sites": [["Ag", "4b", 0, 0.2428, 0], ["Ba", "2a", 0.5018, 0, 0.487], ["Ge", "2a", 0.0178, 0, 0.51], ["Se", "2a", 0.6597, 0, 0.1103], ["S", "2a", 0.0416, 0, 0.8787], ["S", "4b", 0.1689, 0.1897, 0.5043]], "relaxed_in": "r²SCAN+rVV10", "starting_structure": "a calculated one from the Open Quantum Materials Database"}, "values": {"band_gap_eV": 1.44, "gap_type": "indirect", "valence_top_at": "zone-boundary point k = (1, 0, −0.5)", "conduction_bottom_at": "Γ", "least_direct_gap_eV": 1.88, "least_direct_gap_at": "zone-boundary point k = (1, 0, −0.5)", "band_gap_with_spin_orbit_eV": 1.43}, "ground_state": {"method": "r²SCAN+rVV10", "program": "dft", "energy_above_hull_meV_per_atom": 5, "band_gap_eV": 0.82, "magnetic_order": "none"}, "notes_on_the_results": {"notes": ["The gap with spin–orbit coupling is HSE06's, less the 0.01 eV that the coupling takes from the gap in r²SCAN on this structure."]}, "run_times": {"this_property": ["HSE06 single point with band energies (8 atoms, 90 k-points, bands at 2 k-points): 26 s on 16 vCPUs (AMD EPYC).", "r²SCAN single point, 2 runs (8 atoms): 12 s (60 k-points) and 22 s (192 k-points) on 4 vCPUs (AMD EPYC).", "r²SCAN single point with band energies (8 atoms, 5×5×5 k-mesh, bands at 203 k-points): 17 s on 16 vCPUs (AMD EPYC).", "r²SCAN single point with band energies (8 atoms, 5×5×5 k-mesh, bands at 32 k-points): 20 s on 4 vCPUs (AMD EPYC).", "r²SCAN+SOC single point with band energies (8 atoms, 72 k-points, with a search for the band edges over many further k-points): 34 s on 16 vCPUs (AMD EPYC).", "Together these used 24 vCPU-minutes.", "Of these, the runs added for a study of the band edges with spin–orbit coupling (methods run: r²SCAN, r²SCAN+SOC) used 17 vCPU-minutes.", "A calculation may also rest on runs that weren't added for it."]}}